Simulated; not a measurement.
{"formula": "Cs2SnP2Se6", "space_group": "P2_1/c", "property": "relaxed structure and ground state", "method": {"name": "LDA", "program": "dft", "in_general": "The crystal is relaxed with density functional theory in a plane-wave PAW code, using LDA, the local density approximation, with spin. DFT starts from a learned potential's guess (PET-MAD or PET-OMat) where that lies near the starting structure, and from the starting structure too where the guess goes far. A few collinear magnetic orders are tried wherever a moment survives, and the relaxation keeps the starting symmetry unless such an order lowers it. All this is at 0 K, for perfectly ordered crystals, without zero-point energy, spin–orbit coupling, a Hubbard U or long-range dispersion forces.", "caveats": ["Its PAW files were made for PBE, and in tests two programs' LDA formation energies typically differed by 0.01 eV per atom, and by 0.02 in oxides."]}, "values": {"volume_Å3_per_atom": 30.32, "density_g_per_cm3": 4.58, "formation_energy_eV_per_atom": -0.596, "band_gap_eV": 1.74, "least_direct_gap_eV": 1.79, "magnetic_order": "none"}, "structure": {"cell": {"a": 9.819, "b": 12.313, "c": 11.07, "beta": 94.44}, "sites": [["Cs", "4e", 0.1035, 0.1605, 0.101], ["Cs", "4e", 0.3385, 0.6549, 0.8422], ["Sn", "4e", 0.2938, 0.0281, 0.7194], ["P", "4e", 0.0164, 0.0426, 0.4123], ["P", "4e", 0.4692, 0.5822, 0.4653], ["Se", "4e", -0.007, 0.5846, 0.7723], ["Se", "4e", 0.1566, 0.656, 0.1112], ["Se", "4e", 0.2133, 0.1207, 0.4279], ["Se", "4e", 0.2451, 0.5634, 0.437], ["Se", "4e", 0.4644, 0.2029, 0.9023], ["Se", "4e", 0.4465, 0.0973, 0.2105]], "relaxed_in": "LDA", "starting_structure": "a measured one from the Crystallography Open Database", "before_relaxation": {"space_group": "P2_1/c", "cell": {"a": 10.23, "b": 12.99, "c": 10.95, "beta": 94.53}, "sites": [["Cs", "4e", 0.114, 0.1658, 0.0978], ["Cs", "4e", 0.3426, 0.6563, 0.8407], ["Sn", "4e", 0.2774, 0.0184, 0.7303], ["P", "4e", 0.022, 0.0396, 0.4123], ["P", "4e", 0.4707, 0.5792, 0.4663], ["Se", "4e", 0.0004, 0.5792, 0.7695], ["Se", "4e", 0.1366, 0.6526, 0.1178], ["Se", "4e", 0.2126, 0.1068, 0.4346], ["Se", "4e", 0.2551, 0.5718, 0.4591], ["Se", "4e", 0.4426, 0.1911, 0.9076], ["Se", "4e", 0.4643, 0.094, 0.217]]}}, "measured": ["Measured at 293 K: a = 10.230 Å, b = 12.990 Å, c = 10.950 Å and β = 94.53° (Haynes et al., Journal of the American Chemical Society, 2017; COD 4131436). The relaxed volume is 8.0% smaller. In the measured cell, the relaxed fractional coordinates put every atom within 0.28 Å of its measured place. One Cs atom's nearest Sn in the measured crystal lies at 4.40 Å, and in the relaxed one those two lie 4.04 Å apart. Either the calculation or the measurement may be at fault, since published coordinates are often much less sure than the cell."], "notes_on_the_results": {"notes": ["Relaxed Cs₂SnP₂Se₆: space group P2_1/c, 44 atoms in the primitive cell, 30.32 Å³ per atom, 4.58 g/cm³", "Neighbours: Cs1 has 11 Se at 3.52 to 4.34 Å [1 more Se at 4.97 Å]. Cs2 has 9 Se at 3.50 to 3.80 Å and 1 P at 3.70 Å [1 more P at 4.11 Å]. Sn has 6 Se at 2.73 to 3.46 Å. P1 has 3 Se (1 at 2.15 and 2 at 2.20 Å) and 1 P at 2.25 Å. P2 has 3 Se (1 at 2.15, 1 at 2.18 and 1 at 2.21 Å), 1 P at 2.23 Å and 1 Cs at 3.70 Å. Se1 has 1 P at 2.20 Å, 1 Sn at 2.91 Å (P–Se–Sn 82°) and 4 Cs (3 at 3.53 to 3.77 and 1 at 4.27 Å). Se2, Se4 and Se6 have 1 P at 2.18 to 2.21 Å, 1 Sn at 2.73 to 3.03 Å (P–Se–Sn 79 to 86°) and 3 Cs at 3.58 to 4.03 Å. Se3 has 1 P at 2.15 Å, 1 Sn at 3.46 Å and 3 Cs (1 at 3.52, 1 at 3.73 and 1 at 3.76 Å). Se5 has 1 P at 2.15 Å, 1 Sn at 3.32 Å and 2 Cs at 3.50 and 3.74 Å. The shortest Sn–P distance is 3.39 Å.", "Formation energy: −0.596 eV per atom, from bcc Cs (space group Im-3m), white Sn (space group I4_1/amd; LDA puts this form 18 meV per atom lower than grey Sn), black P (space group Cmce; measured enthalpies usually start from red P or else from white P, which lies higher) and trigonal Se (space group P3_121).", "Magnetism: no moments survive from a start with parallel spins.", "Band gap (LDA): 1.74 eV, indirect, from a point near k = (0.39, 0.17, 0.17) to Γ. At their nearest, the two edges' k-points lie 0.29 Å⁻¹ apart. The least direct gap is 1.79 eV, at a point near k = (0.08, 0, 0.08). Here k is in the reciprocal axes of the conventional cell."]}, "run_times": {"this_calculation": ["The learned potential PET-MAD, first guess at the structure, which DFT may not use (44 atoms): 12 s on 4 vCPUs (AMD EPYC).", "LDA single point, 2 runs (44 atoms): 19 s (36 k-points) and 28 s (8 k-points, spin-polarised) on 16 vCPUs (AMD EPYC).", "LDA relaxation, 2 runs (44 atoms, 8 k-points): 11 s (2 steps) and 1.7 min (12 steps) on 16 vCPUs.", "LDA single point with band energies, 3 runs (44 atoms, 8 k-points): from 16 s (bands at 10 k-points) to 1.8 min (bands at 57 k-points) on 16 vCPUs, summing to 2.5 min.", "Together these used 85 vCPU-minutes."]}}